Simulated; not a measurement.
{"formula": "YGa6Al", "space_group": "P4/mmm", "property": "optical response and colour of a metal", "method": {"name": "r²SCAN", "program": "dft", "known_error": "In our tests on 21 metals, its reflectance near 633 nm missed the measured one by 4 percentage points in the median, but by 19 to 28 in copper, TiN and AuAl₂, and in an earlier test by 38 in VN."}, "notes": ["The spectrum is that of independent particles, without local fields or spin–orbit coupling. The free electrons' damping isn't calculated, but taken as 0.1 eV. The transitions between bands are smeared by 0.1 eV, and their lifetimes, which would smooth peaks and dips, are left out.", "A reflectance is a flat surface's at normal incidence, and the colour is that of its mirror reflection in daylight. They and ε are means over polarisations. The film is free-standing and has that mean ε, and the sunlight is AM1.5G. The sphere is far smaller than the wavelength, and a value for a range is a mean over photon energy.", "The lowest plasmon is taken as the first energy at which ε₁ rises through zero with an ε₂ under 2, or under 5 if that zero is sharp. The strongest peak of energy loss can lie far higher. Over 8 eV ε₁ often grazes zero, so the plasmon can be many eV wide, and another zero could have counted. Its energy hasn't been tested against measurement."], "values": {"unscreened_plasma_energy_of_free_electrons_eV": 6.54, "least_unscreened_plasma_energy_over_polarisations_eV": 6.35, "polarisation_of_plasmon_and_onset": "none, as they are those of the mean ε", "lowest_plasmon_eV": 14.09, "interband_onset_eV": null, "reflectance_percent": {"450 nm": 81, "550 nm": 82, "633 nm": 82, "650 nm": 82}, "permittivity_at_633_nm": {"ε1": -40, "ε2": 36}, "interband_ε2": {"0.5 eV": 149, "0.75 eV": 141, "1 eV": 92, "1.25 eV": 63, "1.5 eV": 62, "2 eV": 33, "3 eV": 12, "5 eV": 4.2}, "plasmonic_quality_−ε1/ε2_at_633_nm": 1.1, "colour_CIELAB": {"L*": 93, "a*": 0, "b*": 0, "C*": 1}, "sunlight_absorbed_by_an_opaque_piece_percent": 19, "daylight_through_a_10_nm_film_percent": 9, "width_of_hyperbolic_range_eV": 0.0, "absorption_of_a_small_sphere_in_water_um2_per_um3": {"400 to 700 nm": 5.6, "700 to 1350 nm": 1.7}, "mean_interband_ε2_from_800_to_2500_nm": 98}, "structure": {"cell": {"a": 6.104, "c": 3.941}, "sites": [["Y", "1a", 0, 0, 0], ["Ga", "2f", 0, 0.5, 0], ["Ga", "4k", 0.2696, 0.2696, 0.5], ["Al", "1c", 0.5, 0.5, 0]], "relaxed_in": "r²SCAN", "starting_structure": "a calculated one from the Alexandria database"}, "ground_state": {"method": "r²SCAN", "program": "dft", "energy_above_hull_meV_per_atom": 129, "magnetic_order": "none"}, "notes_on_the_results": {"notes": ["The free electrons' plasma energy is 6.54 eV (6.3 across c and 6.9 along c). With the transitions between bands, the lowest plasmon lies at 14.09 eV, where the mean ε₁ rises through zero and ε₂, with the free electrons' part, is 0.11.", "The mean ε₂ of the transitions between bands is already over 1 at 0.3 eV, the lowest energy that is looked at, so no onset is given. A clear window, in which it stays under 1 just above the plasmon, is looked for only where the plasmon lies under 5 eV.", "At 633 nm, depending on the polarisation, it reflects 85% across c and 77% along c, a contrast of 9 points by the unrounded values.", "The absorption of a small sphere of it in water has no strong, clear peak between 0.5 and 5 eV, but rises to 60 μm² per μm³ by 5 eV. The sphere's plasmon needs ε₁ near −3.5 and a small ε₂."]}, "run_times": {"this_property": ["r²SCAN single point with independent-particle optics (8 atoms, 400 k-points, 200-point k-mesh for the optics, 97 bands, k·p interpolation between the k-points): 53 s on 4 vCPUs (AMD EPYC)."]}}